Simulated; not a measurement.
{"formula": "AlN", "space_group": "F-43m", "property": "point defect", "of": {"defect": "N on Al's site"}, "method": {"name": "r²SCAN supercell at one k-point, searched from several starting structures in PBEsol, corrected for its size, and set against HSE06's band edges", "program": "VASP 6.6.1, with our DFT code for the band edges and the permittivity, and pydefect 0.10.1 for the correction", "known_error": "This sort of defect wasn't checked systematically, but donors' levels deeper than 0.1 eV were 0.4 eV from measured ones on average, and anion vacancies' 0.6 eV; formation energies were 0.5 eV off for Schottky and Frenkel pairs, nearly all in halides, and a like calculation of neutral oxygen vacancies was 0.8 eV off."}, "notes": ["Aligned by the mean electrostatic potential, HSE06's valence-band top lies 0.68 eV below r²SCAN's, and its conduction-band bottom 0.06 eV below r²SCAN's, whose gap is 3.93 eV with the supercell's settings. Unless it is said below, a deep level stays put while those edges move, so its depth changes by that edge's shift.", "N₂ is taken as no richer than at 1000 K and 1 bar, and all else is at 0 K.", "The remaining notes are on the crystal's structure and ground state.", "The gap in r²SCAN is typically 20 to 30% too narrow, by our tests."], "caution": "Some of these results are doubtful; see the notes after them.", "structure": {"cell": {"a": 4.37}, "sites": [["Al", "4a", 0, 0, 0], ["N", "4c", 0.25, 0.25, 0.25]], "relaxed_in": "r²SCAN", "starting_structure": "a calculated one from the Materials Cloud three-dimensional crystals database, as copied in the data set Massive Atomic Diversity"}, "values": {"host_band_gap_eV": 4.55, "stable_charges": null, "transition_levels": [{"charges": "+2/+1", "above_valence_band_eV": 1.43, "below_conduction_band_eV": 3.12}, {"charges": "+1/0", "above_valence_band_eV": 2.4, "below_conduction_band_eV": 2.15}, {"charges": "0/-1", "above_valence_band_eV": 3.08, "below_conduction_band_eV": 1.48}, {"charges": "-1/-2", "above_valence_band_eV": 4.51, "below_conduction_band_eV": 0.04}], "formation_energy_with_fermi_level_at_valence_band_top_eV": {"+2": 5.39, "+1": 6.82, "0": 9.22, "-1": 12.29, "-2": 16.8}, "formation_energy_with_fermi_level_in_mid_gap_eV": 9.09, "growth_for_these_energies": {"favours_the_defect": "most", "chemical_potentials_from_elements_at_0_K_eV": {"N": -1.03, "Al": -2.18}, "in_equilibrium_with": ["N₂ gas at 1000 K and 1 bar"]}, "opposite_growth": {"chemical_potentials_from_elements_at_0_K_eV": {"N": -3.21, "Al": 0.0}, "in_equilibrium_with": ["elemental Al"], "adds_to_formation_energy_eV": 4.37}, "unpaired_electrons": {"+2": 0, "+1": 1, "0": 0, "-1": 1, "-2": 0}, "capture_of_a_carrier": {"charge_before": 0, "captures": "hole", "zero_phonon_line_eV": 2.4, "relaxation_energy_eV": 1.2, "mean_phonon_energy_meV": 46, "huang_rhys_factor": 25.8, "classical_barrier_to_nonradiative_capture_eV": 0.3, "emission_peak_if_radiative_eV": 1.2, "emission_width_at_300_K_eV": 0.66}}, "ground_state": {"method": "r²SCAN", "program": "our DFT code", "energy_above_hull_meV_per_atom": 24, "magnetic_order": "none"}, "notes_on_the_results": {"notes": ["Charges from +2 to −2 were calculated, in a supercell of 72 atoms whose images lie 9.8 Å apart. There, at one mean-value k-point, away from Γ, VASP relaxed 16 defect structures with PBEsol, and then, with r²SCAN, the best at each charge that the defect held. A relaxation stops, often at its first step in the second functional, once it is predicted to gain under 4 meV more in the first or 8 meV in the second, and that gain is counted. One that runs out of steps may have up to 50 meV left. The size correction (after Kumagai and Oba) uses a static permittivity of 8.0.", "At a charge of +2, it has 4 N at 1.55 to 1.58 Å, where Al had 4 N at 1.89 Å. At a charge of +1, with one unpaired electron and 82% of the atoms' spin on two N, it has 3 N at 1.51 Å, where Al had 4 N at 1.89 Å (of which 1 N is now 2.39 Å away), and lies 0.3 Å off the site. At a charge of 0, it has 3 N at 1.56 Å, where Al had 4 N at 1.89 Å (of which 1 N is now 3.01 Å away), and lies 0.9 Å off the site. At a charge of −1, with one unpaired electron and 59% of the atoms' spin on one N, it has 2 N at 1.51 Å, where Al had 4 N at 1.89 Å (of which 2 N are now 2.38 to 3.07 Å away), and lies 1.0 Å off the site. At a charge of −2, it has 2 N at 1.66 to 1.82 Å, where Al had 4 N at 1.89 Å (of which 2 N are now 2.33 to 2.91 Å away), and lies 0.8 Å off the site.", "At a charge of 0 the defect can capture a hole from the valence-band top, which frees 2.40 eV. The atoms then move, by 2.4 amu^½ Å in mass-weighted distance, and give 1.20 eV to phonons, so the emission peaks at 1.20 eV. Of that relaxation, 0.22 eV is the correction for the cell's size, mostly for the ions' polarisation beyond it. The motion and its forces are only those within the cell. By the forces that set off that motion, the phonons' mean energy is 46 meV, and so the Huang–Rhys factor is 26. That makes the band 0.56 eV wide at half its height in the cold, and 0.66 eV at 300 K. The two states' parabolas cross 0.30 eV up, which is the classical barrier to capture without light. Any error in HSE06's gap passes into these energies. Stiff modes rule the phonons' mean energy, so the Huang–Rhys factor is a lower bound. In our tests in GaN, this method's emission peaks were 0.15 to 0.9 eV too low.", "That near the conduction-band bottom, and at so high a charge, (−1/−2) may not lie in the gap at all, given the error of the correction for the cell's size.", "A separate search, for the crystal's doping limits, found this defect lower, with a formation energy at the valence-band top of 4.99 eV at a charge of +3. So which charges are stable isn't settled, nor is any level or energy that this undercuts.", "These numbers aren't settled, and are only for information. The charges that came out stable are +2, +1, 0, −1 and −2.", "Only the nearest neighbours are listed, so longer bonds may be left out. HSE06 often makes so wide a gap too narrow, by a few tenths of an eV or, in the widest, by over 2 eV, so levels may lie further from one edge or both than is given, and one just inside the true gap may be missed. The edges' error also passes into the formation energies of charged states, and of those with a shallow or localised carrier.", "The remaining notes are on the crystal's structure and ground state.", "The crystal lies 24 meV per atom above another structure of this formula, a measured one (COD 9008860) in space group P6_3mc."]}, "run_times": {"this_property": ["Our DFT code, r²SCAN single point (2 atoms, 432 k-points): 3 s on 4 vCPUs (Intel Xeon).", "Our DFT code, HSE06 single point with band energies (2 atoms, 6×6×6 k-mesh, bands at 1 k-point): 2 s on 16 vCPUs (Intel Xeon).", "Our DFT code, r²SCAN single point with band energies (2 atoms, 10×10×10 k-mesh, bands at 4 k-points): 6 s on 4 vCPUs (Intel Xeon).", "Our DFT code, r²SCAN DFPT Γ-point phonons, permittivity and Born charges with their ground state (2 atoms, 432 k-points, further k-points of its own for the field's response): 6 s on 4 vCPUs (Intel Xeon).", "pydefect, finite-size charge corrections, 18 runs: 2 to 3 s each on 4 vCPUs, summing to 50 s.", "Its runs, timed or not, include those on the perfect crystal, and any on an element, but not those behind its hull of competing phases."]}}